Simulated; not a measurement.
{"formula": "Mo3Al", "space_group": "Pm-3n", "property": "relaxed structure and ground state", "method": {"name": "B3LYP", "program": "dft", "in_general": "The crystal is relaxed with density functional theory in a plane-wave PAW code, using B3LYP, a hybrid functional that was fitted to molecules, with a fifth of exact exchange, with spin. DFT starts from a learned potential's guess (PET-MAD or PET-OMat) where that lies near the starting structure, and from the starting structure too where the guess goes far. A few collinear magnetic orders are tried wherever a moment survives, and the relaxation keeps the starting symmetry unless such an order lowers it. All this is at 0 K, for perfectly ordered crystals, without zero-point energy, spin–orbit coupling, a Hubbard U or long-range dispersion forces. Here r²SCAN relaxes each crystal first and searches its magnetic orders. B3LYP then relaxes it again on a coarser k-mesh, and its energy is corrected to the usual mesh by the change that r²SCAN shows between the two. In HSE06, where we tested it, that leaves an error of about 2 meV per atom in an insulator, and up to 20 in a metal. Where both functionals give a crystal no moments and a gap of over 0.15 eV, and r²SCAN shows that the coarser mesh displaces its structure, that is corrected in the same way."}, "notes": ["B3LYP began from r²SCAN's result, and ran on a coarser k-mesh. Its energy is corrected to the usual mesh by the change that r²SCAN shows between the two, which in a metal leaves it uncertain by 5 to 20 meV per atom."], "structure": {"cell": {"a": 4.969}, "sites": [["Mo", "6c", 0.25, 0, 0.5], ["Al", "2a", 0, 0, 0]], "relaxed_in": "B3LYP", "starting_structure": "a calculated one from the Materials Project", "before_relaxation": {"space_group": "Pm-3n", "cell": {"a": 4.951}, "sites": [["Mo", "6c", 0.25, 0, 0.5], ["Al", "2a", 0, 0, 0]]}}, "values": {"volume_Å3_per_atom": 15.33, "density_g_per_cm3": 8.52, "formation_energy_eV_per_atom": -0.261, "band_gap_eV": 0.0, "magnetic_order": "none"}, "notes_on_the_results": {"notes": ["Relaxed Mo₃Al: space group Pm-3n, 8 atoms in the primitive cell, 15.33 Å³ per atom, 8.52 g/cm³", "Neighbours: Mo has 10 Mo (2 at 2.48 and 8 at 3.04 Å) and 4 Al at 2.78 Å. Al has 12 Mo at 2.78 Å [icosahedron].", "Formation energy: −0.261 eV per atom, from bcc Mo (space group Im-3m) and fcc Al (space group Fm-3m).", "Magnetism: no moments. No lower state with moments came from a search in r²SCAN, or from a start with high spins in B3LYP.", "r²SCAN had relaxed the crystal to 15.12 Å³ per atom.", "Band gap (B3LYP): none, so it is a metal."]}, "run_times": {"this_calculation": ["r²SCAN single point, 7 runs (8 atoms): from 4 s (256 k-points, light settings) to 10 s (686 k-points) on 4 vCPUs, summing to 44 s.", "r²SCAN relaxation (8 atoms, 500 k-points, 5 steps): 7 s on 4 vCPUs (AMD EPYC).", "B3LYP single point, 3 runs (8 atoms, 5×5×5 k-mesh): from 27 s to 43 s (spin-polarised) on 16 vCPUs, summing to 1.8 min.", "B3LYP relaxation (8 atoms, 5×5×5 k-mesh, 5 steps): 56 s on 16 vCPUs (AMD EPYC).", "Together these used 48 vCPU-minutes."]}}